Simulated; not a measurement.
{"formula": "AgZnF3", "space_group": "Cmcm", "property": "refractive index and optical absorption", "method": {"name": "r²SCAN by independent particles, moved to HSE06's gap, without excitons, local fields, phonons or spin–orbit coupling", "program": "dft", "known_error": "In our tests on 54 crystals with direct gaps over 1.2 eV, it missed the refractive index measured below the gap by 3% on average, while Abbe numbers were about a quarter too high, and absorption near the edge was often only half the measured."}, "notes": ["The onsets share the error of HSE06's gap. In our tests on 80 compounds of Cu or Ag, HSE06 missed the measured gap by 0.35 eV on average, and was usually too narrow.", "The remaining notes are on the crystal's structure and ground state.", "r²SCAN puts Cu's and Ag's filled d levels too high, so such a compound's gap is typically 1 to 2 eV too narrow, and can close."], "caution": "Some of these results are doubtful; see the notes after them.", "values": {"refractive_index_at_long_wavelengths": 1.62, "electronic_permittivity": 2.62, "refractive_index_at_589_nm": 1.64, "refractive_index_at_589_nm_by_polarisation": {"along a": 1.64, "along b": 1.63, "along c": 1.63}, "birefringence_at_long_wavelengths": 0.008, "birefringence_at_589_nm": 0.008, "abbe_number": 48, "onset_of_direct_absorption_at_1_per_μm_eV": 4.28, "onset_above_band_gap_eV": 0.75, "onset_of_direct_absorption_at_10_per_μm_eV": 6.22, "direct_absorption_at_589_nm_per_μm": 0, "efficiency_of_an_ideal_solar_cell_0.5_μm_thick_by_direct_absorption_percent": 0.0}, "structure": {"cell": {"a": 3.966, "b": 16.81, "c": 3.972}, "sites": [["Ag", "4c", 0, 0.1733, 0.25], ["Zn", "4c", 0, 0.4267, 0.25], ["F", "4c", 0, 0.3088, 0.25], ["F", "4c", 0, 0.5532, 0.25], ["F", "4c", 0, 0.9199, 0.25]], "relaxed_in": "r²SCAN", "starting_structure": "a calculated one from the Alexandria database"}, "ground_state": {"method": "r²SCAN", "program": "dft", "energy_above_hull_meV_per_atom": 55, "magnetic_order": "none"}, "notes_on_the_results": {"notes": ["Every transition is moved up by 1.56 eV, which makes the least direct gap 3.80 eV, as in HSE06. The band gap in HSE06 is 3.53 eV, and without phonons nothing is absorbed between the two.", "The transition across r²SCAN's least direct gap, at Γ, is weak: its Kane energy 2|p|²/m is 0.06 eV, as a mean over polarisations (0.00 along a, 0.00 along b and 0.17 along c). The first transition at that point whose mean Kane energy is 1 eV or more lies 2.07 eV higher.", "Direct absorption that is under 1 per μm, but can still matter in a thick piece, begins at the least direct gap of 3.80 eV.", "Some polarisation reaches 1 per μm at 4.07 eV, and at 4.51 eV all of them do, a spread of 0.44 eV. By axis, it is first reached at 4.51 eV along a, 4.07 eV along b and 4.34 eV along c.", "Up to 11 eV, the mean ε₂, smoothed by 0.1 eV, has peaks of 1.1 at 6.8 eV and 1.8 at 10.4 eV.", "Spin–orbit coupling, which is left out, narrows the least direct gap by 0.13 eV, and may move the onsets by as much.", "The remaining notes are on the crystal's structure and ground state.", "The crystal lies 55 meV per atom above another structure of this formula, one built by analogy in space group R-3c."]}, "run_times": {"this_property": ["HSE06 single point with band energies (10 atoms, 72 k-points, bands at 4 k-points): 13 s on 16 vCPUs (Intel Xeon).", "r²SCAN single point with independent-particle optics (10 atoms, 189 k-points, 82 bands, k·p interpolation between the k-points): 76 s on 4 vCPUs (Intel Xeon).", "r²SCAN single point with independent-particle optics (10 atoms, 189 k-points, 1 k-point for the optics, 15 empty bands): 27 s on 4 vCPUs (Intel Xeon).", "Together these used 10 vCPU-minutes."]}}